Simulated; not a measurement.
{"formula": "MgV2O5", "space_group": "Cmcm", "property": "core-level binding energy in X-ray photoemission", "of": {"line": "Mg 2p3/2"}, "method": {"name": "r²SCAN+U (U = 1 eV on V) without the valence electrons' spin–orbit coupling, with a core electron taken out of one atom in a supercell of 96 atoms, and the valence electrons relaxed (ΔSCF)", "program": "dft", "known_error": "We have set no line with a U against a measurement. Without one, r²SCAN's own energies in crystals with a gap were usually too high, by up to 1.3 eV for a 1s line and 3.8 for others."}, "notes": ["The spins were started in the crystal's antiferromagnetic order.", "Counted from the valence band's top, an energy tells as much of that top as of the atom's charge, and a spectrum that is counted from the Fermi level would lie higher.", "The energies are the calculation's own, with no measured line to set their scale. In the supercell, the DFT code's search for a lower state of the electrons was off. Satellites, vibrations and surfaces are left out.", "The remaining notes are on the crystal's structure and ground state.", "r²SCAN+U can choose the wrong magnetic order, or give one to a crystal that really has none.", "A U can give moments to a compound with one d electron that really has none, as it does the metal SrVO₃, and VO₂, whose ions really pair."], "structure": {"cell": {"a": 3.673, "b": 9.99, "c": 11.019}, "sites": [["Mg", "4c", 0, 0.1114, 0.25], ["V", "8f", 0, 0.1998, 0.5971], ["O", "4c", 0, 0.6982, 0.25], ["O", "8f", 0, 0.0408, 0.6273], ["O", "8f", 0, 0.2363, 0.078]], "relaxed_in": "r²SCAN+U (U = 1 eV on V)", "starting_structure": "a calculated one from the Materials Project"}, "values": {"binding_energy_from_the_valence_band_top_eV": 50.62, "counted_from": "the valence band's top"}, "ground_state": {"method": "r²SCAN+U", "program": "dft", "energy_above_hull_meV_per_atom": 20, "magnetic_order": "antiferromagnetic"}, "notes_on_the_results": {"notes": ["The same calculation in plain r²SCAN gives 51.16 eV.", "The hole leaves the supercell charged. The DFT code adds 0.50 eV for its periodic images, with the electrons' permittivity of 3.6 to 4.0 that it gives in PBEsol+U."]}, "run_times": {"this_property": ["r²SCAN+U single point (32 atoms, 12 k-points, spin-polarised): 17 s on 4 vCPUs (AMD EPYC).", "PBEsol+U DFPT permittivity and Born charges with their ground state (32 atoms, 48 k-points, 64-point k-mesh for the field's response in a reduced basis, spin-polarised): 8.7 min on 16 vCPUs (AMD EPYC).", "pydefect, image-charge correction: 2 s on 4 vCPUs (AMD EPYC).", "r²SCAN+U ΔSCF core-level binding energy from a ground state and a core-hole run (96 atoms, 4 k-points, spin-polarised): 3.0 min on 16 vCPUs (AMD EPYC).", "r²SCAN single point (32 atoms, 12 k-points, spin-polarised): 45 s on 4 vCPUs (AMD EPYC).", "r²SCAN ΔSCF core-level binding energy from a ground state and a core-hole run (96 atoms, 4 k-points, spin-polarised): 3.0 min on 16 vCPUs (AMD EPYC).", "Together these used 4.0 vCPU-hours."]}}